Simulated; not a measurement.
{"formula": "CuHg2AlTe4", "space_group": "Pmn2_1", "property": "refractive index and optical absorption", "method": {"name": "r²SCAN+rVV10 by independent particles, moved to HSE06's gap, without excitons, local fields, phonons or spin–orbit coupling", "program": "dft", "known_error": "In our tests on 54 crystals with direct gaps over 1.2 eV, it missed the refractive index measured below the gap by 3% on average, while Abbe numbers were about a quarter too high, and absorption near the edge was often only half the measured."}, "notes": ["If p, d or f levels of Hg and Te form a band edge, spin–orbit coupling mixes them, which can shrink the spread between polarisations.", "The onsets share the error of HSE06's gap. In our tests on 80 compounds of Cu or Ag, HSE06 missed the measured gap by 0.35 eV on average, and was usually too narrow.", "The remaining notes are on the crystal's structure and ground state.", "The ground state's two gaps alone don't show whether spin–orbit coupling has inverted the bands.", "r²SCAN+rVV10 puts Cu's and Ag's filled d levels too high, so such a compound's gap is typically 0.6 to 1.1 eV too narrow, and can close.", "With spin–orbit coupling a gap in r²SCAN+rVV10 is usually too narrow, unless the bands are inverted, so it needn't be nearer the real one than the gap without."], "caution": "Some of these results are doubtful; see the notes after them.", "structure": {"cell": {"a": 8.759, "b": 7.67, "c": 7.291}, "sites": [["Cu", "2a", 0, 0.1573, 0], ["Hg", "4b", 0.2474, 0.3284, 0.4914], ["Al", "2a", 0, 0.8327, 0.4997], ["Te", "2a", 0, 0.1449, 0.6473], ["Te", "2a", 0, 0.8521, 0.1395], ["Te", "4b", 0.2441, 0.3189, 0.1048]], "relaxed_in": "r²SCAN+rVV10", "starting_structure": "a calculated one from the Alexandria database"}, "values": {"refractive_index_at_long_wavelengths": 3.11, "electronic_permittivity": 9.66, "refractive_index_at_589_nm": 3.7, "refractive_index_at_589_nm_by_polarisation": {"along a": 3.74, "along b": 3.78, "along c": 3.58}, "birefringence_at_long_wavelengths": 0.082, "birefringence_at_589_nm": 0.191, "abbe_number": null, "onset_of_direct_absorption_at_1_per_μm_eV": 1.1, "onset_above_band_gap_eV": 0.09, "onset_of_direct_absorption_at_10_per_μm_eV": 2.16, "direct_absorption_at_589_nm_per_μm": 7.8, "efficiency_of_an_ideal_solar_cell_0.5_μm_thick_by_direct_absorption_percent": 29.0}, "ground_state": {"method": "r²SCAN+rVV10", "program": "dft", "energy_above_hull_meV_per_atom": 7, "magnetic_order": "none"}, "notes_on_the_results": {"notes": ["Every transition is moved up by 0.50 eV, which makes the least direct gap 1.01 eV, as in HSE06. That is also its band gap.", "The transition across r²SCAN+rVV10's least direct gap, at Γ, is allowed: its Kane energy 2|p|²/m is 2.7 eV, as a mean over polarisations (8.2 along a, 0.00 along b and 0.00 along c). Another strong transition lies only 0.04 eV higher, and isn't counted.", "Some polarisation reaches 1 per μm at 1.04 eV, and at 1.19 eV all of them do, a spread of 0.15 eV. By axis, it is first reached at 1.04 eV along a, 1.09 eV along b and 1.19 eV along c.", "Up to 8 eV, the mean ε₂, smoothed, has a peak of 11 at 2.9 eV.", "Light of 589 nm lies above the direct gap, so the index there is the real part of a complex one, which we haven't tested and which can change fast with the wavelength. The mean index rises by 0.3135 from 656 to 486 nm, for an Abbe number of 8.6, which doesn't count, since the crystal absorbs at or near those wavelengths.", "Sunlight (AM1.5G) offers 47.6 mA/cm² above the band gap of 1.01 eV, of which a film 500 nm thick on a mirror, with no reflection at its front, absorbs 43.8. With only the radiative loss of a perfect absorber with that gap, a film's efficiency would be 29.0%.", "Spin–orbit coupling, which is left out, narrows the least direct gap by 0.24 eV, and may move the onsets by as much. The absorption at 589 nm could then be much stronger."]}, "run_times": {"this_property": ["HSE06 single point with band energies (16 atoms, 36 k-points, bands at 1 k-point): 3.4 min on 32 vCPUs (AMD EPYC).", "HSE06 single point (16 atoms, 36 k-points): 2.9 min on 32 vCPUs (AMD EPYC).", "r²SCAN+rVV10 single point with independent-particle optics (16 atoms, 72 k-points, 86 empty bands): 38 min on 4 vCPUs (Intel Xeon).", "r²SCAN+rVV10 single point with independent-particle optics (16 atoms, 72 k-points, 1 k-point for the optics, 26 empty bands): 45 s on 16 vCPUs (AMD EPYC).", "Together these used 6.1 vCPU-hours."]}}